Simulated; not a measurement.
{"formula": "PbCuAsS3", "space_group": "Pmn2_1", "property": "relaxed structure and ground state", "method": {"name": "PBE0", "program": "dft", "in_general": "The crystal is relaxed with density functional theory in a plane-wave PAW code, using PBE0, a hybrid functional with a quarter of exact exchange, with spin. DFT starts from a learned potential's guess (PET-MAD or PET-OMat) where that lies near the starting structure, and from the starting structure too where the guess goes far. A few collinear magnetic orders are tried wherever a moment survives, and the relaxation keeps the starting symmetry unless such an order lowers it. All this is at 0 K, for perfectly ordered crystals, without zero-point energy, spin–orbit coupling, a Hubbard U or long-range dispersion forces. Here r²SCAN relaxes each crystal first and searches its magnetic orders. PBE0 then relaxes it again on a coarser k-mesh, and its energy is corrected to the usual mesh by the change that r²SCAN shows between the two. In HSE06, where we tested it, that leaves an error of about 2 meV per atom in an insulator, and up to 20 in a metal. Where both functionals give a crystal no moments and a gap of over 0.15 eV, and r²SCAN shows that the coarser mesh displaces its structure, that is corrected in the same way.", "caveats": ["Here k is in the reciprocal axes of the conventional cell. PBE0 is meant for wide gaps. In our tests, those that it put under 5 eV were 0.5 eV too wide on average, though ZnO's and AgCl's were a little too narrow.", "Spin–orbit coupling, which is left out, may narrow this gap. In our tests on 186 insulators with lead, pooled over methods from PBE and r²SCAN to hybrids and G₀W₀, it took 0.3 eV off the gap in the median, and up to 1.4."]}, "structure": {"cell": {"a": 7.636, "b": 8.177, "c": 9.029}, "sites": [["Pb", "2a", 0, 0.0425, 0], ["Pb", "2a", 0, 0.42, 0.3113], ["Cu", "4b", 0.2383, 0.228, 0.7289], ["As", "2a", 0, -0.0006, 0.4648], ["As", "2a", 0, 0.5668, 0.882], ["S", "2a", 0, 0.2448, 0.5784], ["S", "2a", 0, 0.7163, 0.0964], ["S", "4b", 0.2232, 0.0466, 0.3051], ["S", "4b", 0.2259, 0.3973, 0.937]], "relaxed_in": "PBE0", "starting_structure": "a measured one from the Crystallography Open Database", "before_relaxation": {"space_group": "Pmn2_1", "cell": {"a": 7.634, "b": 8.076, "c": 8.737}, "sites": [["Pb", "2a", 0, 0.0537, 0], ["Pb", "2a", 0, 0.421, 0.3134], ["Cu", "4b", 0.2411, 0.2257, 0.7348], ["As", "2a", 0, 0.0041, 0.4646], ["As", "2a", 0, 0.5632, 0.8809], ["S", "2a", 0, 0.2515, 0.5863], ["S", "2a", 0, 0.722, 0.0997], ["S", "4b", 0.2247, 0.0587, 0.3013], ["S", "4b", 0.2294, 0.3958, 0.9507]]}}, "values": {"volume_Å3_per_atom": 23.49, "density_g_per_cm3": 5.21, "formation_energy_eV_per_atom": -0.387, "band_gap_eV": 2.45, "least_direct_gap_eV": 2.45, "magnetic_order": "none"}, "measured": ["Measured at an unlisted temperature: a = 7.634 Å, b = 8.076 Å and c = 8.737 Å (Edenharter et al., Zeitschrift für Kristallographie 131, 397, 1970; COD 9008199). The relaxed volume is 4.7% larger. In the measured cell, the relaxed fractional coordinates put every atom within 0.12 Å of its measured place."], "notes_on_the_results": {"notes": ["Relaxed PbCuAsS₃: space group Pmn2_1, 24 atoms in the primitive cell, 23.49 Å³ per atom, 5.21 g/cm³", "Neighbours: Pb1 has 7 S (3 at 2.81 to 2.85 and 4 at 3.24 to 3.42 Å) and 2 Cu at 3.41 Å. Pb2 has 4 S (1 at 2.80, 2 at 2.81 and 1 at 3.10 Å) [PbS₄, all to one side, with angles of 81, 86, 96 and 159°; 2 more S at 3.50 Å]. Cu has 4 S (1 at 2.28, 1 at 2.34 and 2 at 2.37 Å) and 1 Pb at 3.41 Å [CuS₄ tetrahedron, angles 103 to 114°]. As1 and As2 have 3 S at 2.25 to 2.29 Å [AsS₃ trigonal pyramid]. S1 has 1 As at 2.25 Å, 2 Cu at 2.28 Å and 1 Pb at 2.80 Å. S2 has 1 As at 2.29 Å, 2 Cu at 2.37 Å and 2 Pb at 2.81 and 3.10 Å. S3 has 1 As at 2.27 Å, 1 Cu at 2.37 Å (As–S–Cu 97°) and 2 Pb at 2.85 and 3.24 Å. S4 has 1 As at 2.27 Å, 1 Cu at 2.34 Å (As–S–Cu 103°) and 1 Pb at 2.81 Å. The shortest Cu–Cu distance is 3.64 Å.", "Formation energy: −0.387 eV per atom, from fcc Pb (space group Fm-3m), fcc Cu (space group Fm-3m), grey As (space group R-3m) and orthorhombic S₈ (space group Fddd).", "Magnetism: no moments.", "r²SCAN had relaxed the crystal to 23.15 Å³ per atom.", "Band gap (PBE0): 2.45 eV, direct, at a point near k = (0, 0.1, 0). Spin–orbit coupling, which is left out, may narrow this gap. In our tests on 186 insulators with lead, pooled over methods from PBE and r²SCAN to hybrids and G₀W₀, it took 0.3 eV off the gap in the median, and up to 1.4. On this structure r²SCAN's gap is 1.09 eV, and its least direct gap is 1.11 eV. Here k is in the reciprocal axes of the conventional cell. PBE0 is meant for wide gaps. In our tests, those that it put under 5 eV were 0.5 eV too wide on average, though ZnO's and AgCl's were a little too narrow."]}, "run_times": {"this_calculation": ["The learned potential PET-MAD, first guess at the structure, which DFT may not use (24 atoms): 19 s on 4 vCPUs (AMD EPYC).", "r²SCAN single point, 2 runs (24 atoms, 3×3×3 k-mesh): 22 s and 92 s (spin-polarised) on 4 vCPUs (AMD EPYC).", "r²SCAN single point, 2 runs (24 atoms): 14 s (72 k-points) and 38 s (96 k-points) on 16 vCPUs.", "r²SCAN relaxation (24 atoms, 3×3×3 k-mesh, 7 steps): 48 s on 16 vCPUs (AMD EPYC).", "PBE0 relaxation (24 atoms, 3×3×3 k-mesh, 6 steps): 22 min on 16 vCPUs (AMD EPYC).", "r²SCAN single point with band energies, 2 runs (24 atoms, 3×3×3 k-mesh): 13 s (bands at 11 k-points) and 29 s (bands at 42 k-points) on 16 vCPUs (AMD EPYC).", "r²SCAN single point with band energies (24 atoms, 3×3×3 k-mesh, bands at 7 k-points): 31 s on 4 vCPUs (AMD EPYC).", "PBE0 single point with band energies (24 atoms, 36 k-points, bands at 5 k-points): 7.1 min on 32 vCPUs (Intel Xeon).", "Together these used 10 vCPU-hours."]}}